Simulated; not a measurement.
{"formula": "SrCrO4", "space_group": "Cmcm", "property": "relaxed structure and formation energy", "method": {"name": "r²SCAN", "program": "dft", "known_error": "On oxides and halides in our tests, it missed measured formation enthalpies by 0.07 eV per atom and volumes by 1% on average. Its competing phases and elements may have used any of our builds. Put on one zero, their energies agreed within 0.13 meV per atom in nine of ten, but about one magnetic run in fifty ended in another state."}, "notes": ["A learned potential took the relaxation's first steps, and DFT finished it. No distortion of lower symmetry was looked for, except any that an order of spins or orbitals brings, so the crystal may be unstable against one.", "The hull is built from a list of measured and predicted phases of these elements, in the same method. Most of those were relaxed by a learned potential and then loosely by DFT, which in a few left the potential's cell as it was.", "In our tests the cohesive energies of 22 transition metals missed by 0.4 eV per atom on average, and a compound carries its elements' errors in proportion.", "A label such as O1 counts that element's sites, in the structure's order.", "The formation energy is relative to fcc Sr (ferromagnetic in r²SCAN, unlike the real metal; the moments lower that metal by about 8 meV per Sr atom), antiferromagnetic bcc Cr and O₂ molecules.", "In a chromate or an alkali metal's vanadate, the gap in r²SCAN can be too wide, as four were by 15 to 23% in our tests."], "caution": "Some of these results are doubtful; see the notes after them.", "structure": {"cell": {"a": 7.472, "b": 6.575, "c": 7.576}, "sites": [["Sr", "4c", 0, 0.1388, 0.25], ["Cr", "4c", 0, 0.6425, 0.25], ["O", "8f", 0, 0.2077, 0.5768], ["O", "8g", 0.1759, 0.4937, 0.25]], "relaxed_in": "r²SCAN", "before_relaxation": {"source": "a calculated one from the Alexandria database", "space_group": "Cmcm", "cell": {"a": 7.589, "b": 6.663, "c": 7.686}, "sites": [["Sr", "4c", 0, 0.1407, 0.25], ["Cr", "4c", 0, 0.6456, 0.25], ["O", "8f", 0, 0.2042, 0.5766], ["O", "8g", 0.1759, 0.4966, 0.25]]}}, "values": {"formation_energy_eV_per_atom": -2.538, "energy_above_hull_meV_per_atom": 15, "cohesive_energy_eV_per_atom": 5.31, "band_gap_eV": 2.78, "gap_is_direct": true, "least_direct_gap_eV": 2.78, "density_g_per_cm3": 3.63, "volume_Å3_per_atom": 15.51, "magnetic_order": "none", "dimensions_of_bonding": 3, "is_polar": false, "nearest_neighbours_Å": {"Cr–O": 1.64, "Sr–O": 2.52}, "neighbours": {"Sr": "8 O at 2.52 to 2.68 Å [distorted SrO₈ triangular dodecahedron]", "Cr": "4 O at 1.64 Å [CrO₄ tetrahedron]", "O1": "1 Cr at 1.64 Å and 2 Sr at 2.52 and 2.63 Å", "O2": "1 Cr at 1.64 Å and 2 Sr at 2.60 and 2.68 Å"}, "shortest_distances_of_other_pairs_Å": {"Sr–Cr": 3.26}, "lowest_mixture_of_other_formulas": [{"formula": "Sr3Cr2O8", "space_group": "P2/c", "share_of_atoms": 0.542, "formation_energy_eV_per_atom": -2.711, "structure_is_from": "the Materials Project"}, {"formula": "SrCr2O7", "space_group": "P4_2/nmc", "share_of_atoms": 0.417, "formation_energy_eV_per_atom": -2.206, "structure_is_from": "the Materials Project"}, {"formula": "O2", "space_group": "C2/m", "share_of_atoms": 0.042, "formation_energy_eV_per_atom": -0.028, "structure_is_from": "the Materials Project"}], "energy_above_that_mixture_meV_per_atom": -149}, "measured": ["Measured on SrCrO4 (monazite-type, P21/c): band gap 2.45 eV (optical absorption).", "Measured on SrCrO4 (monoclinic, P21/c): density 3.895 g/cm³ (288 K).", "Measured on SrCrO4 (P21/c): density 3.75 g/cm³ (powder).", "Measured on SrCrO4 (P21/c): density 3.9 g/cm³.", "Measured on SrCrO4 (monoclinic, P21/c): formation enthalpy -1435 kJ/mol.", "Measured on SrCrO4 (P21/c): optical gap 2.45 eV (taken as an indirect gap, at an unstated temperature, by optical absorption, on a single crystal).", "Measured on SrCrO4 (P21/c): volume 14.26 Å³/atom (diffraction)."], "notes_on_the_results": {"notes": ["Through its 8 O, Sr shares edges with 2 Sr and 2 Cr, and corners with 4 Sr and 4 Cr. Through its 4 O, Cr shares edges with 2 Sr, and corners with 4 Sr.", "The crystal lies 15 meV per atom above another structure of this formula, a measured one (COD 9014695) in space group P2_1/c. That structure has a formation energy of −2.553 eV per atom and 14.3 Å³ per atom, and is listed with 24 atoms in its primitive cell. On its own mesh of k-points, that structure's gap is 3.1 eV in r²SCAN.", "No moments survive from a start with parallel spins.", "The band gap is direct, at the zone-boundary point k = (1, 0, 0). Here k is in the reciprocal axes of the conventional cell."]}, "run_times": {"relaxation_and_ground_state": ["The learned potential PET-OMat, first guess at the structure, which DFT may not use (12 atoms): 12 s on 4 vCPUs (AMD EPYC).", "r²SCAN single point, 2 runs (12 atoms): 10 s (216 k-points) and 11 s (63 k-points, spin-polarised) on 4 vCPUs (AMD EPYC).", "r²SCAN relaxation (12 atoms, 63 k-points, 6 steps): 12 s on 4 vCPUs (AMD EPYC).", "r²SCAN single point with band energies, 3 runs (12 atoms, 63 k-points): from 8 s (bands at 20 k-points) to 11 s (bands at 86 k-points) on 4 vCPUs (AMD EPYC), summing to 27 s.", "Together these used 4.8 vCPU-minutes."]}}